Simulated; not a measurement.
{"material": "amorphous SiO₂/largely crystalline HfO₂ with an oxide layer of 50% Po and 50% Ta", "family": "dipole layers between amorphous silica and largely crystalline hafnia", "design": {"dopant": "Po", "codopant": "Ta", "share": 50}, "added_cations_1e14_per_cm2": {"Po": 3.63, "Ta": 3.63}, "method": "Learned potentials made this structure. NEP89 quenched the two films, and PET-MAD relaxed them, and then, with every mass set to 25 u, melted the middle of the stack at 5000 K, held it at 3200 K for 4.5 ps, cooled it to 1400 K in 9 ps and then to 100 K, and relaxed it. r²SCAN at 500 eV (PAW, Γ point, dipole correction) then relaxed it for up to 12 steps, towards 0.12 eV/Å. Atoms tagged 0 stayed where the potentials put them, and those tagged 2 moved as one body. The undoped stacks' and crystalline oxides' values were calculated beforehand in the DFT code, with the same PAW files. A threshold shift is the vacuum step of a blank, which is the same stack with a layer of HfO₂, less this stack's.", "check_against_measurements": "This method missed its check: for six elements, differences between mean shifts were 0.32 V off, where 0.25 was allowed and predicting no change gives 0.44. That supports a large change's direction, and not its size. The other quantities are unchecked. No measured shift was compared for Po.", "limits": "There is no silicon channel, gate metal or fixed charge, and the layer was put at the interface by hand. The potentials have no explicit long-range electrostatics. PET-MAD's energies favour large dipoles more than r²SCAN's do, so it probably exaggerates differences between layers. The slab's free faces can set its gap. The melt's height is fixed by an assumed volume for each oxide, which the added thickness mostly repeats.", "note": "This is one small glass. Its step scatters from glass to glass by 0.6 to 1.2 V, depending on the layer, so only the mean of many is a prediction. A state's shares are as the DFT code divides it among the atoms, and another division would give other shares.", "zero_of_the_shifts": "The blank only adds HfO₂ to HfO₂, which should shift nothing, yet its vacuum step lies 0.26 ± 0.05 V from that of the stack with no layer, for an unknown cause. So the zero of these shifts is unsure by about that much, and those from the blank were mostly more negative than the measured ones.", "threshold_shift_of_all_cells_V": {"mean": -0.796, "standard_error": 0.076, "cells": 125, "mean_from_the_stack_with_no_layer": -0.512}, "r2SCAN": {"vacuum_step_hafnia_less_silica_eV": -2.03, "slab_gap_eV": 3.705, "highest_filled_state_shares": {"Si": 0.02, "O": 0.9, "Hf": 0.01, "Ta": 0.01, "Po": 0.07}, "lowest_empty_state_shares": {"Si": 0.01, "O": 0.43, "Hf": 0.04, "Ta": 0.14, "Po": 0.38}, "threshold_shift_V": -0.371, "largest_force_left_eV_per_angstrom": 0.544, "dopants": {"Po": {"effective_coordination_number": 3.91, "oxygen_bond_angstrom": 2.087, "share_of_its_oxygens_on_Si": 0.31, "share_of_its_oxygens_on_Hf": 0.5}, "Ta": {"effective_coordination_number": 5.2, "oxygen_bond_angstrom": 1.955, "share_of_its_oxygens_on_Si": 0.14, "share_of_its_oxygens_on_Hf": 0.67}}, "Si_O_Si_bridges": 41, "oxygens_on_one_Si": 14, "O_O_bonds": 0}, "structure_from_the_learned_potentials": {"cell_angstrom": [10.5, 10.5, 30.0], "elements": "Si O O O O O Si Si Si O O Si O O O O Si O Si O O Si Si O O O Si O O Si O O Si Si O Si O Si O O Si Si Si O O O O O Si O O O O O O O O O Si O O O Si O Si O Si O O O Si O Hf Hf Hf O O O O O O O O O O O O Hf Hf Hf O O Hf Hf Hf O Hf Hf O Hf Hf O O O O O Hf O O O Hf Hf O Hf O O O Hf O Hf O O O O O O O O Hf O O O O O O Hf Hf Hf O Hf O O O O Ta O O O O Ta O Po O O O O O O Po Po Ta O O Po O O O O Ta O", "tags": "11100010111010010101100000010100011110001100100101010010101101101001010122221122211221111112112221212121112211112111221221111222221221212221112211111111111111111111111111", "positions_angstrom": [[8.998, 5.846, 11.385], [8.875, 5.099, 9.964], [4.508, 0.419, 10.03], [1.648, 9.165, 5.762], [3.771, 7.743, 5.384], [7.476, 1.032, 6.025], [9.418, 3.673, 13.082], [8.667, 5.42, 8.438], [9.943, 8.422, 13.848], [1.26, 0.286, 12.631], [4.321, 3.979, 13.73], [5.131, 8.196, 6.171], [9.105, 0.701, 12.126], [7.151, 5.95, 8.318], [3.136, 3.356, 7.327], [5.582, 2.953, 16.148], [9.757, 3.975, 6.416], [8.364, 4.772, 12.443], [4.71, 3.02, 7.299], [4.442, 5.441, 11.457], [1.523, 4.217, 9.619], [0.182, 9.459, 6.378], [2.316, 7.725, 6.08], [6.136, 0.165, 8.047], [9.752, 8.157, 6.04], [8.655, 4.036, 7.604], [6.038, 0.501, 6.487], [10.151, 8.804, 12.268], [9.465, 2.635, 5.61], [0.953, 4.403, 11.172], [4.958, 1.707, 6.361], [1.26, 6.576, 5.661], [10.224, 6.617, 6.225], [4.105, 7.036, 11.582], [8.785, 3.938, 18.54], [5.092, 1.962, 10.236], [0.972, 8.246, 14.492], [5.891, 5.716, 7.329], [1.317, 1.88, 8.629], [0.708, 3.971, 7.133], [6.081, 10.485, 9.639], [3.852, 4.13, 12.178], [0.189, 0.71, 8.787], [9.818, 6.382, 7.797], [7.21, 9.343, 12.809], [0.458, 9.828, 7.954], [9.933, 0.17, 5.662], [6.63, 1.366, 10.413], [9.016, 1.282, 6.378], [10.414, 3.297, 11.821], [6.062, 6.858, 6.155], [0.165, 0.143, 10.257], [9.345, 1.273, 7.999], [4.539, 5.926, 8.221], [3.614, 7.54, 10.092], [2.402, 7.455, 7.69], [4.359, 2.46, 18.803], [9.585, 5.311, 5.487], [10.432, 10.366, 11.816], [2.265, 4.238, 12.083], [4.741, 8.423, 7.742], [5.56, 7.649, 11.921], [6.579, 0.224, 18.804], [5.104, 2.772, 8.843], [6.974, 8.34, 11.576], [5.697, 9.625, 5.664], [1.774, 3.389, 8.198], [0.16, 5.83, 11.483], [5.662, 4.224, 6.729], [4.45, 2.81, 11.421], [3.788, 7.325, 8.497], [6.777, 9.142, 10.16], [4.48, 4.576, 24.176], [7.98, 9.829, 24.194], [6.229, 1.912, 23.08], [7.98, 0.797, 22.802], [2.702, 7.414, 20.853], [7.726, 1.398, 19.208], [6.231, 8.534, 24.564], [4.481, 3.323, 22.592], [7.983, 8.578, 22.609], [6.192, 7.572, 20.872], [3.836, 0.29, 14.663], [6.227, 5.724, 24.609], [6.226, 0.478, 24.616], [1.425, 2.658, 14.32], [6.41, 4.667, 20.053], [2.545, 6.457, 18.471], [4.398, 8.706, 20.471], [6.141, 6.374, 18.714], [1.186, 4.928, 19.305], [4.48, 0.796, 22.794], [8.171, 8.278, 20.506], [0.83, 3.365, 20.509], [4.479, 9.83, 24.191], [0.979, 0.797, 22.795], [0.979, 4.578, 24.182], [7.959, 3.303, 20.344], [4.482, 8.576, 22.608], [8.011, 0.435, 13.714], [7.978, 4.576, 24.18], [0.748, 7.381, 18.887], [2.73, 0.48, 24.612], [7.396, 9.358, 19.077], [4.503, 7.13, 15.105], [10.259, 5.65, 17.072], [2.731, 7.166, 23.089], [9.726, 3.284, 24.555], [9.71, 2.058, 20.896], [9.351, 10.496, 17.387], [4.683, 3.525, 20.531], [0.98, 8.64, 20.447], [9.733, 8.537, 24.565], [2.824, 0.881, 19.081], [6.912, 5.265, 15.033], [4.393, 7.53, 18.818], [7.98, 6.052, 22.796], [9.729, 1.915, 23.084], [1.089, 9.953, 18.686], [9.731, 7.167, 23.09], [2.731, 5.725, 24.609], [9.689, 9.773, 20.458], [6.208, 2.302, 21.039], [6.862, 7.366, 17.075], [2.775, 2.437, 20.888], [2.731, 3.285, 24.547], [0.975, 3.324, 22.598], [9.731, 0.48, 24.616], [2.73, 1.913, 23.078], [7.979, 3.324, 22.594], [6.192, 0.418, 17.25], [9.729, 5.725, 24.61], [0.981, 6.049, 22.796], [9.89, 7.342, 21.05], [0.98, 8.575, 22.608], [9.778, 0.752, 19.131], [0.98, 9.831, 24.19], [6.23, 7.167, 23.088], [6.228, 3.282, 24.549], [1.948, 0.824, 14.354], [2.007, 5.47, 14.675], [5.205, 10.461, 19.719], [4.481, 6.049, 22.791], [2.73, 8.537, 24.562], [4.725, 1.048, 16.134], [9.383, 9.8, 14.629], [9.632, 4.571, 20.735], [3.63, 0.155, 17.46], [3.295, 2.433, 16.402], [2.685, 7.172, 14.75], [5.592, 5.092, 17.364], [6.735, 7.252, 15.087], [3.075, 7.354, 12.791], [2.328, 7.572, 16.68], [2.736, 4.992, 17.062], [8.204, 6.676, 19.191], [8.56, 2.5, 13.804], [1.208, 0.165, 16.018], [0.893, 4.093, 15.704], [0.298, 9.115, 16.841], [9.78, 5.525, 18.844], [2.735, 9.97, 20.526], [10.049, 4.564, 14.287], [6.296, 3.449, 14.266], [8.123, 7.203, 11.351], [6.292, 1.172, 14.581], [1.002, 1.963, 18.999], [8.922, 7.263, 14.244], [4.19, 3.865, 17.427], [3.886, 4.949, 19.3]]}, "structure_after_r2SCAN": {"cell_angstrom": [10.5, 10.5, 30.0], "elements": "Si O O O O O Si Si Si O O Si O O O O Si O Si O O Si Si O O O Si O O Si O O Si Si O Si O Si O O Si Si Si O O O O O Si O O O O O O O O O Si O O O Si O Si O Si O O O Si O Hf Hf Hf O O O O O O O O O O O O Hf Hf Hf O O Hf Hf Hf O Hf Hf O Hf Hf O O O O O Hf O O O Hf Hf O Hf O O O Hf O Hf O O O O O O O O Hf O O O O O O Hf Hf Hf O Hf O O O O Ta O O O O Ta O Po O O O O O O Po Po Ta O O Po O O O O Ta O", "tags": "11100010111010010101100000010100011110001100100101010010101101101001010122221122211221111112112221212121112211112111221221111222221221212221112211111111111111111111111111", "positions_angstrom": [[9.324, 6.007, 11.315], [8.941, 5.186, 9.98], [5.103, 0.572, 10.39], [1.648, 9.165, 5.762], [3.771, 7.743, 5.384], [7.476, 1.032, 6.025], [9.889, 3.895, 13.162], [8.667, 5.42, 8.438], [10.519, 8.432, 13.869], [2.004, 0.4, 12.303], [4.769, 4.208, 13.662], [5.131, 8.196, 6.171], [9.944, 0.925, 12.511], [7.151, 5.95, 8.318], [3.136, 3.356, 7.327], [5.98, 3.193, 15.867], [9.757, 3.975, 6.416], [8.839, 4.984, 12.495], [4.71, 3.02, 7.299], [5.032, 5.799, 11.565], [1.684, 4.271, 9.565], [0.182, 9.459, 6.378], [2.316, 7.725, 6.08], [6.136, 0.165, 8.047], [9.752, 8.157, 6.04], [8.655, 4.036, 7.604], [6.038, 0.501, 6.487], [10.732, 8.947, 12.338], [9.465, 2.635, 5.61], [1.329, 4.594, 11.121], [4.958, 1.707, 6.361], [1.26, 6.576, 5.661], [10.224, 6.617, 6.225], [4.538, 7.364, 11.517], [9.532, 4.504, 18.384], [5.526, 2.172, 10.248], [1.481, 8.243, 14.562], [5.891, 5.716, 7.329], [1.317, 1.88, 8.629], [0.708, 3.971, 7.133], [6.546, 10.737, 9.6], [4.335, 4.453, 12.129], [0.189, 0.71, 8.787], [9.818, 6.382, 7.797], [7.804, 9.577, 12.793], [0.458, 9.828, 7.954], [9.933, 0.17, 5.662], [7.123, 1.748, 10.057], [9.016, 1.282, 6.378], [10.907, 3.511, 11.932], [6.062, 6.858, 6.155], [0.202, 0.169, 10.272], [9.345, 1.273, 7.999], [4.539, 5.926, 8.221], [3.741, 7.593, 10.097], [2.402, 7.455, 7.69], [5.333, 2.73, 18.736], [9.585, 5.311, 5.487], [11.034, 10.473, 11.824], [2.765, 4.598, 11.849], [4.741, 8.423, 7.742], [5.944, 8.16, 11.623], [7.627, 0.617, 18.585], [5.104, 2.772, 8.843], [7.47, 8.663, 11.493], [5.697, 9.625, 5.664], [1.774, 3.389, 8.198], [0.477, 6.001, 11.293], [5.662, 4.224, 6.729], [5.031, 3.134, 11.416], [3.788, 7.325, 8.497], [7.48, 9.539, 10.11], [5.389, 5.025, 23.99], [8.889, 10.278, 24.008], [7.138, 2.361, 22.893], [8.889, 1.246, 22.616], [3.595, 7.846, 20.681], [8.632, 1.899, 18.987], [7.14, 8.983, 24.377], [5.39, 3.772, 22.405], [8.892, 9.027, 22.423], [7.144, 8.021, 20.648], [4.556, 0.615, 14.563], [7.136, 6.172, 24.423], [7.135, 0.927, 24.429], [2.203, 2.894, 14.233], [7.259, 5.114, 19.985], [3.406, 6.821, 18.303], [5.325, 9.106, 20.254], [7.06, 6.681, 18.533], [2.078, 5.384, 19.194], [5.389, 1.245, 22.608], [9.097, 8.769, 20.306], [1.74, 3.79, 20.336], [5.388, 10.279, 24.005], [1.888, 1.246, 22.609], [1.888, 5.027, 23.996], [8.832, 3.752, 20.175], [5.391, 9.025, 22.422], [8.644, 0.55, 13.876], [8.887, 5.025, 23.994], [1.65, 7.822, 18.726], [3.638, 0.929, 24.426], [8.715, 9.894, 18.703], [5.181, 6.985, 14.899], [11.24, 5.966, 16.978], [3.64, 7.615, 22.902], [10.635, 3.733, 24.369], [10.593, 2.516, 20.703], [10.332, 11.242, 17.039], [5.579, 3.885, 20.382], [1.919, 9.113, 20.249], [10.642, 8.986, 24.379], [3.578, 1.33, 18.722], [7.558, 5.208, 14.923], [5.308, 7.787, 18.668], [8.889, 6.501, 22.61], [10.638, 2.364, 22.897], [1.88, 10.431, 18.464], [10.64, 7.616, 22.904], [3.64, 6.174, 24.423], [10.659, 10.254, 20.385], [7.134, 2.703, 20.866], [7.614, 7.538, 16.756], [3.625, 2.84, 20.704], [3.64, 3.734, 24.361], [1.884, 3.773, 22.411], [10.64, 0.928, 24.43], [3.639, 2.362, 22.892], [8.888, 3.773, 22.408], [7.079, 0.808, 17.079], [10.638, 6.174, 24.423], [1.89, 6.498, 22.609], [10.765, 7.781, 20.834], [1.889, 9.024, 22.422], [10.631, 1.179, 18.966], [1.889, 10.28, 24.004], [7.139, 7.616, 22.902], [7.137, 3.731, 24.362], [2.737, 1.102, 13.987], [2.568, 5.679, 14.548], [6.451, 10.658, 19.624], [5.39, 6.498, 22.605], [3.639, 8.986, 24.376], [5.431, 1.237, 16.108], [9.89, 9.714, 14.8], [10.524, 5.023, 20.543], [4.559, 0.174, 17.426], [3.914, 2.474, 16.776], [3.351, 7.336, 14.697], [6.526, 5.184, 17.365], [7.374, 7.183, 14.817], [3.612, 7.756, 12.785], [3.191, 7.911, 16.551], [3.573, 5.275, 16.901], [9.08, 7.181, 18.963], [8.925, 2.747, 13.805], [2.023, 0.265, 15.556], [1.589, 4.315, 15.665], [0.91, 9.578, 16.628], [10.654, 6.001, 18.753], [3.699, 10.398, 20.209], [10.578, 4.649, 14.412], [6.784, 3.54, 13.997], [8.5, 7.404, 11.342], [6.922, 1.355, 14.539], [1.79, 2.455, 18.782], [9.482, 7.247, 14.083], [4.98, 4.145, 17.367], [4.671, 5.214, 19.148]]}, "run_times": ["melt and quench of 2 cells with the learned potential PET-MAD, 64 runs (170 atoms): 2,126 to 9,686 s each on 4 vCPUs (AMD EPYC, Intel Xeon).", "r²SCAN relaxation, 126 runs (170 atoms): 477 to 2,727 s each on 16 vCPUs (AMD EPYC, Intel Xeon).", "HSE06 single point, 4 runs (170 atoms): 732 to 1,342 s each on 16 vCPUs (AMD EPYC, Intel Xeon)."]}